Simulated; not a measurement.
{"formula": "ZnGa2SeS3", "space_group": "P1", "property": "Seebeck coefficient against doping and temperature", "of": {"carriers": "holes"}, "method": {"name": "Boltzmann equation at a constant relaxation time, on HSE06's bands with spin–orbit coupling, as our own script fitted them to its levels and r²SCAN's", "program": "The DFT code and BoltzTraP2 26.3.1", "known_error": "In our only tests with gaps over 1 eV in r²SCAN, on three oxides and TiCoSb, whose gaps reach 2.2 eV, it fell short of all 14 measured coefficients, typically by a third."}, "notes": ["BoltzTraP2 interpolated the bands from 661 k-points that symmetry leaves distinct, and misses further points near the edges by about 1 meV.", "Each mass is that of one parabolic band with as many holes and the same conductivity or Seebeck coefficient.", "The values without an axis are for grains of all orientations side by side. In so low a symmetry the axes are the conductivity's principal ones, which are found anew at each doping and temperature.", "While one sign of carrier conducts, the coefficient depends on how the relaxation time changes with energy, and not on its length. The second set of values has scattering in proportion to the density of states, which in doped crystals missed measurements by more, nearly always falling short, and sometimes had the wrong sign.", "Doping only moves the Fermi level in the static crystal's bands, which is crude at 10²¹ per cm³. Phonon drag and polarons are left out, and whether the crystal can be so doped or so heated isn't calculated.", "The remaining notes are on the crystal's structure and ground state.", "The gap in r²SCAN is typically 20 to 30% too narrow, by our tests."], "values": {"net_doping_per_cm3": [1e+18, 1e+19, 1e+20, 1e+21], "seebeck_coefficient_microvolt_per_K": {"300 K": [515, 322, 159, 75], "600 K": [659, 462, 276, 134], "900 K": [739, 541, 347, 176]}, "seebeck_coefficient_with_scattering_by_density_of_states_microvolt_per_K": {"300 K": [421, 229, 76, 17], "600 K": [544, 348, 164, 47], "900 K": [624, 426, 235, 84]}, "seebeck_coefficient_by_axis_microvolt_per_K": {"best conducting": {"300 K": [508, 315, 149, 64], "600 K": [640, 443, 256, 117], "900 K": [716, 518, 325, 155]}, "second": {"300 K": [542, 350, 192, 95], "600 K": [708, 511, 322, 162], "900 K": [782, 584, 388, 204]}, "third": {"300 K": [534, 342, 183, 88], "600 K": [693, 496, 308, 154], "900 K": [772, 574, 379, 200]}}, "conductivity_over_relaxation_time_1e18_per_ohm_m_s": {"300 K": [0.037, 0.37, 3.2, 24], "600 K": [0.029, 0.28, 2.7, 22], "900 K": [0.023, 0.23, 2.3, 20]}, "conductivity_over_relaxation_time_by_axis_1e18_per_ohm_m_s": {"best conducting": {"300 K": [0.086, 0.85, 7.2, 44], "600 K": [0.059, 0.59, 5.5, 40], "900 K": [0.044, 0.44, 4.2, 34]}, "second": {"300 K": [0.014, 0.13, 1.3, 16], "600 K": [0.014, 0.14, 1.4, 16], "900 K": [0.015, 0.15, 1.5, 15]}, "third": {"300 K": [0.012, 0.12, 1.2, 12], "600 K": [0.012, 0.12, 1.2, 12], "900 K": [0.011, 0.11, 1.1, 11]}}, "fermi_level_below_the_valence_band_top_eV": {"300 K": [-0.09, -0.02, 0.05, 0.19], "600 K": [-0.25, -0.13, 0.0, 0.17], "900 K": [-0.45, -0.27, -0.08, 0.13]}, "conductivity_mass_in_electron_masses": {"300 K": [0.75, 0.77, 0.87, 1.2], "600 K": [0.99, 0.99, 1.0, 1.3], "900 K": [1.2, 1.2, 1.2, 1.4]}, "seebeck_mass_in_electron_masses": {"300 K": [1.2, 1.2, 1.4, 2.6], "600 K": [1.8, 1.8, 1.9, 2.6], "900 K": [2.2, 2.2, 2.3, 2.6]}, "highest_power_factor_over_relaxation_time_1e10_W_per_m_K2_s": {"300 K": 13, "600 K": 40, "900 K": 62}, "doping_at_that_power_factor_per_cm3": {"300 K": 1e+21, "600 K": 1e+21, "900 K": 1e+21}, "seebeck_coefficient_at_that_power_factor_microvolt_per_K": {"300 K": 75, "600 K": 134, "900 K": 176}, "with_a_coefficient_of_at_least_100_microvolt_per_K": {"highest_power_factor_over_relaxation_time_1e10_W_per_m_K2_s": {"300 K": 11}, "doping_at_that_power_factor_per_cm3": {"300 K": 4e+20}, "seebeck_coefficient_at_that_power_factor_microvolt_per_K": {"300 K": 100}}, "gap_of_these_bands_eV": 3.13}, "structure": {"cell": {"a": 5.367, "b": 5.395, "c": 6.439, "alpha": 113.85, "beta": 113.92, "gamma": 90.7}, "sites": [["Zn", "1a", 0, 0, 0], ["Ga", "1a", 0.5099, 0.4934, 0.0032], ["Ga", "1a", 0.7643, 0.2554, 0.5097], ["Se", "1a", 0.3805, 0.8648, 0.2775], ["S", "1a", 0.1361, 0.1239, 0.7465], ["S", "1a", 0.6237, 0.6164, 0.7463], ["S", "1a", 0.8846, 0.3821, 0.2589]], "relaxed_in": "r²SCAN", "starting_structure": "a calculated one from the Open Quantum Materials Database"}, "ground_state": {"method": "r²SCAN", "program": "dft", "energy_above_hull_meV_per_atom": 4, "magnetic_order": "none"}, "notes_on_the_results": {"notes": ["The bands are r²SCAN's, corrected by a fit to HSE06's own levels at 62 k-points. Near the edges the fit misses a point that is left out of it by about 2 meV, on average.", "The bands have a gap of 3.13 eV, against a gap of 2.57 eV in r²SCAN with spin–orbit coupling.", "Within 0.3 eV of their top, the valence bands have maxima at Γ (one valley), at Γ (one valley, 0.12 eV lower) and at Γ (one valley, 0.28 eV lower).", "The highest power factor is sought among the dopings of 10¹⁷ to 10²¹ per cm³ that give the coefficient the carriers' own sign, and leave the Fermi level within 0.5 eV of the gap. At 300, 600 and 900 K it is still rising at one of those limits. At 300 K its coefficient is under 100 μV/K in size, so the carriers' own conduction of heat would leave a poor thermoelectric."]}, "run_times": {"this_property": ["r²SCAN+SOC single point with band energies, 8 runs (7 atoms, 72 k-points): from 10 s (bands at 8 k-points) to 71 s (bands at 149 k-points) on 16 vCPUs, summing to 4.3 min.", "Gaussian-process model of a hybrid's correction to the bands, 3 runs: 3 to 4 s each on 4 vCPUs (AMD EPYC), summing to 11 s.", "HSE06+SOC single point with band energies, 2 runs (7 atoms, 36 k-points, light settings): 80 s (bands at 24 k-points) and 81 s (bands at 19 k-points) on 16 vCPUs (AMD EPYC).", "BoltzTraP2, band interpolation and Boltzmann transport (7 atoms, 16 bands, 661 irreducible k-points): 16 s on 4 vCPUs (AMD EPYC).", "BoltzTraP2, band interpolation and search for valleys (7 atoms, 16 bands, 661 irreducible k-points): 11 s on 4 vCPUs (AMD EPYC).", "Together these used 1.9 vCPU-hours."]}}